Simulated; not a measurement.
{"formula": "C10H12La2O16", "space_group": "P2_1/c", "property": "spin–orbit splittings at the band edges", "method": {"name": "r²SCAN with spin–orbit coupling", "program": "dft", "known_error": "In our tests on 11 semiconductors with no atom heavier than tellurium, r²SCAN's split-off energies were typically 5% under the measured ones (in Carrier and Wei, arXiv:cond-mat/0403409), while its gaps are usually too narrow, and its spin splittings have had only one test against measurement (Sakano et al., arXiv:1205.3005)."}, "notes": ["The bands, and so the gap, were made self-consistent with spin–orbit coupling, with no atom moved.", "The crystal has an inversion, which with time reversal keeps every level twofold, so no band's spins are split.", "Coordinates of k are in the reciprocal axes of the conventional cell.", "The remaining notes are on the crystal's structure and ground state.", "The gap in r²SCAN+rVV10 is typically 20 to 30% too narrow, by our tests."], "values": {"r²SCAN_gap_without_the_coupling_eV": 4.19, "r²SCAN_gap_with_the_coupling_eV": 4.19, "valence_top_at": "zone-boundary point k = (0.5, 0, 0)", "conduction_bottom_at": "near k = (0.23, 0, −0.08)", "valence_spin_splitting_meV": 0, "valence_spin_splitting_coefficient_α_eV_Å": 0, "conduction_spin_splitting_meV": 0, "conduction_spin_splitting_coefficient_α_eV_Å": 0}, "structure": {"cell": {"a": 6.924, "b": 17.333, "c": 6.827, "beta": 104.97}, "sites": [["La", "4e", 0.2351, 0.0817, 0.4212], ["H", "4e", -0.0012, 0.1904, 0.8073], ["H", "4e", 0.0622, 0.6998, 0.4581], ["H", "4e", 0.2951, 0.7168, 0.0109], ["H", "4e", 0.3613, 0.0982, 0.9194], ["H", "4e", 0.332, 0.6794, 0.2581], ["H", "4e", 0.4795, 0.5499, 0.6558], ["C", "4e", 0.0237, 0.2258, 0.9455], ["C", "4e", 0.0963, 0.5221, 0.4962], ["C", "4e", 0.2449, 0.2232, 0.0528], ["C", "4e", 0.2342, 0.5966, 0.0219], ["C", "4e", 0.2334, 0.6772, 0.1048], ["O", "4e", 0.0328, 0.6964, 0.1002], ["O", "4e", 0.0703, 0.5649, 0.9361], ["O", "4e", 0.083, 0.5703, 0.3577], ["O", "4e", 0.2519, 0.506, 0.6318], ["O", "4e", 0.309, 0.1588, 0.1301], ["O", "4e", 0.3471, 0.2173, 0.555], ["O", "4e", 0.3862, 0.0731, 0.8007], ["O", "4e", 0.3986, 0.5628, 0.0399]], "relaxed_in": "r²SCAN+rVV10", "starting_structure": "a measured one from the Crystallography Open Database"}, "ground_state": {"method": "r²SCAN+rVV10", "program": "dft", "energy_above_hull_meV_per_atom": 126, "magnetic_order": "none"}, "notes_on_the_results": {"notes": ["Without the coupling, neither edge is a threefold level that lies clear of the other bands, so no split-off energy is given."]}, "run_times": {"this_property": ["r²SCAN single point, 2 runs (80 atoms): 10 s (12 k-points) and 21 s (60 k-points) on 16 vCPUs (AMD EPYC).", "r²SCAN single point with band energies, 2 runs (80 atoms, 12 k-points): 16 s (bands at 12 k-points) and 27 s (bands at 42 k-points) on 16 vCPUs (AMD EPYC).", "r²SCAN+SOC single point with band energies (80 atoms, 12 k-points, with a search for the band edges over many further k-points): 69 s on 16 vCPUs (AMD EPYC).", "Together these used 38 vCPU-minutes."]}}